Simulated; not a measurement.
{"formula": "HfTi2NiPd3As4", "space_group": "Pm", "property": "band gap", "method": {"name": "HSE06, without phonons or spin–orbit coupling, but for the values that name the coupling", "program": "dft", "known_error": "In our tests HSE06 closed several narrow gaps, of up to 0.3 eV, and an optical one of 0.75 eV. A zero can also be false where the real crystal has a lower symmetry."}, "structure": {"cell": {"a": 6.361, "b": 3.822, "c": 7.507, "beta": 90.16}, "sites": [["Hf", "1a", 0, 0, 0], ["Ti", "1b", 0.0845, 0.5, 0.3809], ["Ti", "1b", 0.5792, 0.5, 0.5011], ["Ni", "1a", 0.9131, 0, 0.6325], ["Pd", "1a", 0.399, 0, 0.2499], ["Pd", "1b", 0.1741, 0.5, 0.7475], ["Pd", "1b", 0.6958, 0.5, 0.1177], ["As", "1a", 0.3059, 0, 0.5689], ["As", "1a", 0.8041, 0, 0.3346], ["As", "1b", 0.29, 0.5, 0.0659], ["As", "1b", 0.7694, 0.5, 0.7909]], "relaxed_in": "r²SCAN", "starting_structure": "a calculated one from the Open Quantum Materials Database"}, "values": {"band_gap_eV": 0.0, "band_gap_with_spin_orbit_eV": 0.0}, "ground_state": {"method": "r²SCAN", "program": "dft", "energy_above_hull_meV_per_atom": 18, "band_gap_eV": 0.0, "band_gap_with_spin_orbit_eV": 0.0, "magnetic_order": "none"}, "notes_on_the_results": {"notes": ["The valence and conduction bands overlap, by at least 0.25 eV.", "When HSE06 is made self-consistent with spin–orbit coupling, any gap is still under 0.05 eV."]}, "run_times": {"this_property": ["HSE06 single point with band energies (11 atoms, 105 k-points, bands at 14 k-points): 49 s on 16 vCPUs (AMD EPYC).", "HSE06+SOC single point with band energies (11 atoms, 105 k-points, bands at 3 k-points): 4.3 min on 32 vCPUs (AMD EPYC).", "Together these used 2.5 vCPU-hours."]}}